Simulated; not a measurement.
{"material": "amorphous Ti₀.₈La₀.₂O₁.₃₈N₀.₃₅ on 4H-SiC", "family": "amorphous insulators on GaN and silicon carbide", "design": {"channel": "4H-SiC", "host": "Ti", "guest": "La", "share": 0.2, "nitrogen": 0.2}, "what": "one periodic stack of amorphous Ti₀.₈La₀.₂O₁.₃₈N₀.₃₅ and 4H-SiC(0001), with two interfaces", "formula": "La7Ti29C120H24N15O58Si120", "method": "Quenched from the melt with the learned potential PET-MAD, and partly relaxed in r²SCAN with the channel's inner planes held. The barriers use this stack's line-up, HSE06 edges for the channel, and dielectric-dependent PBE0 edges for the vibrating glass. The channel is two mirrored halves, whose backs are capped with hydrogen and face each other across a gap.", "check_against_measurements": {"summary": "Barriers for holes were compared with 18 photoemission values from three groups, mostly of simple oxides on GaN. A change of insulator within one group's values was 0.63 eV off, against 1.03 eV for predicting no change, but among the metal oxides alone it was hardly better than predicting no change. Barriers for electrons failed the same check (1.6 eV off, no better than no change), and oxynitrides, the interface's own dipole and the other properties are unchecked.", "properties": {"barrier for holes": {"bar": "missed, with an error in a change of 0.63 eV, where 0.5 was allowed and predicting no change gives 1.03", "least_change_taken_as_resolved": "0.65 eV"}}, "failed": {"barrier for electrons": "an error in a change of 1.63 eV, against a bar of 0.50 and 1.60 for predicting no change"}}, "known_limit": "Against 12 measured cases on GaN and SiC, ten of this method's conduction edges were within about 0.8 eV, as often high as low. MgO's was about 3 eV too low, and that of an oxide of Al and Ti 1.5 eV too high. So a change in the barrier for electrons between insulators was no better than predicting none.", "caveats": ["By our own rule, a cell is partly crystallised if its cations' strongest Bragg peak is over half a perfect crystal's. Glassy ones have 0.15 to 0.4 of it, and some lie between.", "The hybrid's gaps of these glasses can miss those of real films by about 2 eV either way. Silica's is 9.9 eV against a measured 8.9 (Afanas'ev and Stesmans, 2000), and MgO's barriers on GaN are 2.3 eV for holes and 0.1 for electrons, against a measured 1.2 and 2.8 (Supardan and colleagues, 2019)."], "quench_ps": 13.8, "partly_crystallised": false, "strongest_bragg_peak_of_the_cations": 0.238, "barriers_ev": {"electrons": -0.851, "holes": 1.269}, "r2scan_gap_at_one_k_point_ev": 0.886, "largest_force_left_ev_angstrom": 0.115, "structure_from_learned_potential": {"lattice_angstrom": [[9.228, 5.328, 0.0], [-9.228, 5.328, 0.0], [0.0, 0.0, 43.915]], "sites_fractional": [["Si", 0.0016, 0.5074, 0.6232], ["Si", 0.1707, 0.8389, 0.6244], ["Si", 0.9978, 0.0029, 0.6237], ["Si", 0.1638, 0.3374, 0.6253], ["Si", 0.3346, 0.6756, 0.6278], ["Si", 0.3252, 0.1623, 0.6231], ["Si", 0.4971, 0.5048, 0.628], ["Si", 0.6666, 0.8355, 0.6246], ["Si", 0.5026, 0.0069, 0.6237], ["Si", 0.6702, 0.337, 0.6201], ["Si", 0.8324, 0.6707, 0.6235], ["Si", 0.8326, 0.1708, 0.6244], ["C", 0.1685, 0.6719, 0.6099], ["C", 0.3339, 0.0018, 0.6089], ["C", 0.1628, 0.1695, 0.6097], ["C", 0.3328, 0.5045, 0.612], ["C", 0.5019, 0.8377, 0.6104], ["C", 0.4971, 0.3354, 0.6111], ["C", 0.6641, 0.6674, 0.6109], ["C", 0.8319, 0.0028, 0.61], ["C", 0.6691, 0.17, 0.6084], ["C", 0.835, 0.5066, 0.6086], ["C", 0.0005, 0.8371, 0.61], ["C", 0.9985, 0.3377, 0.6099], ["Si", 0.1677, 0.6677, 0.5671], ["Si", 0.3333, 0.9997, 0.5665], ["Si", 0.1658, 0.1672, 0.5667], ["Si", 0.3336, 0.5011, 0.5681], ["Si", 0.5, 0.8335, 0.5674], ["Si", 0.4987, 0.3341, 0.5672], ["Si", 0.6654, 0.6663, 0.5672], ["Si", 0.8328, 0.0004, 0.5668], ["Si", 0.6672, 0.1666, 0.566], ["Si", 0.8342, 0.5017, 0.566], ["Si", 0.0002, 0.834, 0.5668], ["Si", 0.9999, 0.3341, 0.5669], ["C", 0.1667, 0.5, 0.5525], ["C", 0.3333, 0.8333, 0.5525], ["C", 0.1667, 1.0, 0.5525], ["C", 0.3333, 0.3333, 0.5525], ["C", 0.5, 0.6667, 0.5525], ["C", 0.5, 0.1667, 0.5525], ["C", 0.6667, 0.5, 0.5525], ["C", 0.8333, 0.8333, 0.5525], ["C", 0.6667, 1.0, 0.5525], ["C", 0.8333, 0.3333, 0.5525], ["C", 0.0, 0.6667, 0.5525], ["C", 0.0, 0.1667, 0.5525], ["Si", 0.1667, 0.5, 0.5094], ["Si", 0.3333, 0.8333, 0.5094], ["Si", 0.1667, 1.0, 0.5094], ["Si", 0.3333, 0.3333, 0.5094], ["Si", 0.5, 0.6667, 0.5094], ["Si", 0.5, 0.1667, 0.5094], ["Si", 0.6667, 0.5, 0.5094], ["Si", 0.8333, 0.8333, 0.5094], ["Si", 0.6667, 1.0, 0.5094], ["Si", 0.8333, 0.3333, 0.5094], ["Si", 0.0, 0.6667, 0.5094], ["Si", 0.0, 0.1667, 0.5094], ["C", 0.1667, 0.6667, 0.495], ["C", 0.3333, 0.0, 0.495], ["C", 0.1667, 0.1667, 0.495], ["C", 0.3333, 0.5, 0.495], ["C", 0.5, 0.8333, 0.495], ["C", 0.5, 0.3333, 0.495], ["C", 0.6667, 0.6667, 0.495], ["C", 0.8333, 0.0, 0.495], ["C", 0.6667, 0.1667, 0.495], ["C", 0.8333, 0.5, 0.495], ["C", 0.0, 0.8333, 0.495], ["C", 0.0, 0.3333, 0.495], ["Si", 0.1667, 0.6667, 0.452], ["Si", 0.3333, 0.0, 0.452], ["Si", 0.1667, 0.1667, 0.452], ["Si", 0.3333, 0.5, 0.452], ["Si", 0.5, 0.8333, 0.452], ["Si", 0.5, 0.3333, 0.452], ["Si", 0.6667, 0.6667, 0.452], ["Si", 0.8333, 0.0, 0.452], ["Si", 0.6667, 0.1667, 0.452], ["Si", 0.8333, 0.5, 0.452], ["Si", 0.0, 0.8333, 0.452], ["Si", 0.0, 0.3333, 0.452], ["C", 1.0, 0.5, 0.4378], ["C", 0.1667, 0.8333, 0.4378], ["C", 0.0, 0.0, 0.4378], ["C", 0.1667, 0.3333, 0.4378], ["C", 0.3333, 0.6667, 0.4378], ["C", 0.3333, 0.1667, 0.4378], ["C", 0.5, 0.5, 0.4378], ["C", 0.6667, 0.8333, 0.4378], ["C", 0.5, 1.0, 0.4378], ["C", 0.6667, 0.3333, 0.4378], ["C", 0.8333, 0.6667, 0.4378], ["C", 0.8333, 0.1667, 0.4378], ["Si", 1.0, 0.5, 0.3947], ["Si", 0.1667, 0.8333, 0.3947], ["Si", 0.0, 0.0, 0.3947], ["Si", 0.1667, 0.3333, 0.3947], ["Si", 0.3333, 0.6667, 0.3947], ["Si", 0.3333, 0.1667, 0.3947], ["Si", 0.5, 0.5, 0.3947], ["Si", 0.6667, 0.8333, 0.3947], ["Si", 0.5, 1.0, 0.3947], ["Si", 0.6667, 0.3333, 0.3947], ["Si", 0.8333, 0.6667, 0.3947], ["Si", 0.8333, 0.1667, 0.3947], ["C", 0.1667, 0.6667, 0.3803], ["C", 0.3333, 0.0, 0.3803], ["C", 0.1667, 0.1667, 0.3803], ["C", 0.3333, 0.5, 0.3803], ["C", 0.5, 0.8333, 0.3803], ["C", 0.5, 0.3333, 0.3803], ["C", 0.6667, 0.6667, 0.3803], ["C", 0.8333, 0.0, 0.3803], ["C", 0.6667, 0.1667, 0.3803], ["C", 0.8333, 0.5, 0.3803], ["C", 0.0, 0.8333, 0.3803], ["C", 0.0, 0.3333, 0.3803], ["H", 0.1667, 0.6667, 0.356], ["H", 0.3333, 0.0, 0.356], ["H", 0.1667, 0.1667, 0.356], ["H", 0.3333, 0.5, 0.356], ["H", 0.5, 0.8333, 0.356], ["H", 0.5, 0.3333, 0.356], ["H", 0.6667, 0.6667, 0.356], ["H", 0.8333, 0.0, 0.356], ["H", 0.6667, 0.1667, 0.356], ["H", 0.8333, 0.5, 0.356], ["H", 0.0, 0.8333, 0.356], ["H", 0.0, 0.3333, 0.356], ["Si", 0.9979, 0.5001, 0.0011], ["Si", 0.1652, 0.8327, 0.9994], ["Si", 0.0007, 0.9976, 0.9999], ["Si", 0.1658, 0.3365, 0.0004], ["Si", 0.3323, 0.6662, 1.0], ["Si", 0.3354, 0.1671, 0.9998], ["Si", 0.4971, 0.4976, 0.0003], ["Si", 0.6636, 0.8326, 0.0014], ["Si", 0.5004, 0.0005, 0.9982], ["Si", 0.664, 0.3369, 0.999], ["Si", 0.8375, 0.6693, 0.9981], ["Si", 0.8382, 0.1685, 0.0003], ["C", 0.1659, 0.6671, 0.0141], ["C", 0.3331, 0.9995, 0.0136], ["C", 0.1665, 0.1673, 0.013], ["C", 0.333, 0.5005, 0.0148], ["C", 0.4984, 0.8338, 0.0144], ["C", 0.4984, 0.3331, 0.0151], ["C", 0.6669, 0.6656, 0.013], ["C", 0.8342, 0.9997, 0.0144], ["C", 0.6687, 0.169, 0.0124], ["C", 0.8318, 0.5014, 0.0139], ["C", 0.0009, 0.8338, 0.0146], ["C", 0.0001, 0.3343, 0.0152], ["Si", 0.1666, 0.667, 0.0572], ["Si", 0.3333, 0.9998, 0.0568], ["Si", 0.1668, 0.1667, 0.0569], ["Si", 0.3333, 0.5001, 0.0575], ["Si", 0.4994, 0.8335, 0.0573], ["Si", 0.4997, 0.3332, 0.0575], ["Si", 0.6669, 0.6662, 0.0568], ["Si", 0.8336, 0.0, 0.0574], ["Si", 0.6669, 0.1672, 0.0565], ["Si", 0.8327, 0.5004, 0.057], ["Si", 0.0002, 0.8333, 0.0573], ["Si", 0.9999, 0.3335, 0.0577], ["C", 0.1667, 0.5, 0.0715], ["C", 0.3333, 0.8333, 0.0715], ["C", 0.1667, 1.0, 0.0715], ["C", 0.3333, 0.3333, 0.0715], ["C", 0.5, 0.6667, 0.0715], ["C", 0.5, 0.1667, 0.0715], ["C", 0.6667, 0.5, 0.0715], ["C", 0.8333, 0.8333, 0.0715], ["C", 0.6667, 1.0, 0.0715], ["C", 0.8333, 0.3333, 0.0715], ["C", 0.0, 0.6667, 0.0715], ["C", 0.0, 0.1667, 0.0715], ["Si", 0.1667, 0.5, 0.1147], ["Si", 0.3333, 0.8333, 0.1147], ["Si", 0.1667, 1.0, 0.1147], ["Si", 0.3333, 0.3333, 0.1147], ["Si", 0.5, 0.6667, 0.1147], ["Si", 0.5, 0.1667, 0.1147], ["Si", 0.6667, 0.5, 0.1147], ["Si", 0.8333, 0.8333, 0.1147], ["Si", 0.6667, 1.0, 0.1147], ["Si", 0.8333, 0.3333, 0.1147], ["Si", 0.0, 0.6667, 0.1147], ["Si", 0.0, 0.1667, 0.1147], ["C", 0.1667, 0.6667, 0.129], ["C", 0.3333, 0.0, 0.129], ["C", 0.1667, 0.1667, 0.129], ["C", 0.3333, 0.5, 0.129], ["C", 0.5, 0.8333, 0.129], ["C", 0.5, 0.3333, 0.129], ["C", 0.6667, 0.6667, 0.129], ["C", 0.8333, 0.0, 0.129], ["C", 0.6667, 0.1667, 0.129], ["C", 0.8333, 0.5, 0.129], ["C", 0.0, 0.8333, 0.129], ["C", 0.0, 0.3333, 0.129], ["Si", 0.1667, 0.6667, 0.172], ["Si", 0.3333, 0.0, 0.172], ["Si", 0.1667, 0.1667, 0.172], ["Si", 0.3333, 0.5, 0.172], ["Si", 0.5, 0.8333, 0.172], ["Si", 0.5, 0.3333, 0.172], ["Si", 0.6667, 0.6667, 0.172], ["Si", 0.8333, 0.0, 0.172], ["Si", 0.6667, 0.1667, 0.172], ["Si", 0.8333, 0.5, 0.172], ["Si", 0.0, 0.8333, 0.172], ["Si", 0.0, 0.3333, 0.172], ["C", 1.0, 0.5, 0.1862], ["C", 0.1667, 0.8333, 0.1862], ["C", 0.0, 0.0, 0.1862], ["C", 0.1667, 0.3333, 0.1862], ["C", 0.3333, 0.6667, 0.1862], ["C", 0.3333, 0.1667, 0.1862], ["C", 0.5, 0.5, 0.1862], ["C", 0.6667, 0.8333, 0.1862], ["C", 0.5, 1.0, 0.1862], ["C", 0.6667, 0.3333, 0.1862], ["C", 0.8333, 0.6667, 0.1862], ["C", 0.8333, 0.1667, 0.1862], ["Si", 1.0, 0.5, 0.2293], ["Si", 0.1667, 0.8333, 0.2293], ["Si", 0.0, 0.0, 0.2293], ["Si", 0.1667, 0.3333, 0.2293], ["Si", 0.3333, 0.6667, 0.2293], ["Si", 0.3333, 0.1667, 0.2293], ["Si", 0.5, 0.5, 0.2293], ["Si", 0.6667, 0.8333, 0.2293], ["Si", 0.5, 1.0, 0.2293], ["Si", 0.6667, 0.3333, 0.2293], ["Si", 0.8333, 0.6667, 0.2293], ["Si", 0.8333, 0.1667, 0.2293], ["C", 0.1667, 0.6667, 0.2437], ["C", 0.3333, 0.0, 0.2437], ["C", 0.1667, 0.1667, 0.2437], ["C", 0.3333, 0.5, 0.2437], ["C", 0.5, 0.8333, 0.2437], ["C", 0.5, 0.3333, 0.2437], ["C", 0.6667, 0.6667, 0.2437], ["C", 0.8333, 0.0, 0.2437], ["C", 0.6667, 0.1667, 0.2437], ["C", 0.8333, 0.5, 0.2437], ["C", 0.0, 0.8333, 0.2437], ["C", 0.0, 0.3333, 0.2437], ["H", 0.1667, 0.6667, 0.2681], ["H", 0.3333, 0.0, 0.2681], ["H", 0.1667, 0.1667, 0.2681], ["H", 0.3333, 0.5, 0.2681], ["H", 0.5, 0.8333, 0.2681], ["H", 0.5, 0.3333, 0.2681], ["H", 0.6667, 0.6667, 0.2681], ["H", 0.8333, 0.0, 0.2681], ["H", 0.6667, 0.1667, 0.2681], ["H", 0.8333, 0.5, 0.2681], ["H", 0.0, 0.8333, 0.2681], ["H", 0.0, 0.3333, 0.2681], ["O", 0.4394, 0.6338, 0.7192], ["Ti", 0.2068, 0.6021, 0.8502], ["O", 0.9601, 0.0874, 0.7625], ["O", 0.1508, 0.1582, 0.7104], ["O", 0.8133, 0.6574, 0.8389], ["O", 0.6795, 0.8321, 0.6624], ["Ti", 0.9407, 0.6811, 0.7497], ["O", 0.8984, 0.0105, 0.8181], ["O", 0.5583, 0.2768, 0.9031], ["N", 0.3364, 0.3506, 0.9144], ["La", 0.4614, 0.1723, 0.7559], ["O", 0.8399, 0.6802, 0.6617], ["N", 0.1335, 0.3237, 0.6639], ["Ti", 0.0803, 0.8401, 0.8689], ["O", 0.0501, 0.4144, 0.8319], ["O", 0.1604, 0.3531, 0.9631], ["O", 0.1983, 0.4138, 0.7584], ["O", 0.6762, 0.3397, 0.6573], ["O", 0.59, 0.3979, 0.8151], ["Ti", 0.1348, 0.2219, 0.7472], ["Ti", 0.9959, 0.1727, 0.6844], ["O", 0.4127, 0.4901, 0.8034], ["Ti", 0.9954, 0.3644, 0.9374], ["Ti", 0.8228, 0.8352, 0.6911], ["Ti", 0.5998, 0.523, 0.7834], ["N", 0.7264, 0.7037, 0.7245], ["O", 0.2254, 0.1383, 0.7692], ["Ti", 0.7864, 0.804, 0.8237], ["O", 0.9439, 0.8573, 0.7752], ["O", 0.1556, 0.8293, 0.9619], ["O", 0.9661, 0.2635, 0.7206], ["O", 0.4794, 0.431, 0.7506], ["N", 0.0696, 0.6945, 0.78], ["Ti", 0.3195, 0.4973, 0.936], ["N", 0.9996, 0.594, 0.7174], ["O", 0.9289, 0.6845, 0.8981], ["O", 0.8424, 0.2376, 0.7915], ["O", 0.3305, 0.6588, 0.963], ["La", 0.8694, 0.4921, 0.814], ["O", 0.4625, 0.6688, 0.9141], ["O", 0.7076, 0.3207, 0.8552], ["N", 0.3182, 0.1534, 0.6619], ["O", 0.349, 0.1754, 0.9623], ["Ti", 0.6841, 0.2109, 0.889], ["La", 0.513, 0.8819, 0.6959], ["O", 0.1279, 0.242, 0.8106], ["Ti", 0.0114, 0.8233, 0.9338], ["O", 0.2797, 0.6522, 0.811], ["Ti", 0.0771, 0.0349, 0.798], ["Ti", 0.5402, 0.5445, 0.7145], ["O", 0.6771, 0.9566, 0.7648], ["O", 0.8619, 0.6864, 0.9615], ["O", 0.6732, 0.1688, 0.7352], ["Ti", 0.0094, 0.697, 0.6824], ["Ti", 0.9451, 0.2161, 0.8238], ["O", 0.4779, 0.482, 0.9627], ["Ti", 0.4985, 0.3146, 0.6723], ["La", 0.3691, 0.859, 0.9225], ["N", 0.1718, 0.9108, 0.9043], ["Ti", 0.2417, 0.4529, 0.7995], ["N", 0.6675, 0.7294, 0.7899], ["Ti", 0.2446, 0.3002, 0.8775], ["La", 0.8048, 0.3557, 0.7006], ["O", 0.8137, 0.9738, 0.7131], ["Ti", 0.8175, 0.9779, 0.9431], ["Ti", 0.4824, 0.3204, 0.9386], ["O", 0.9876, 0.0036, 0.6618], ["O", 0.9877, 0.4874, 0.9639], ["O", 0.3032, 0.4816, 0.8592], ["N", 0.5922, 0.5364, 0.8785], ["O", 0.3563, 0.2442, 0.8569], ["O", 0.7934, 0.126, 0.8528], ["O", 0.1429, 0.9465, 0.8231], ["N", 0.3381, 0.6917, 0.6658], ["N", 0.1725, 0.8501, 0.6639], ["Ti", 0.5524, 0.3641, 0.8582], ["O", 0.3917, 0.9605, 0.7972], ["O", 0.8484, 0.863, 0.9143], ["Ti", 0.2047, 0.8036, 0.8068], ["O", 0.8544, 0.3213, 0.9109], ["O", 0.3365, 0.012, 0.7181], ["O", 0.8667, 0.1687, 0.9626], ["O", 0.5178, 0.0268, 0.6601], ["Ti", 0.8077, 0.138, 0.754], ["Ti", 0.7801, 0.8542, 0.7566], ["N", 0.6708, 0.8084, 0.858], ["O", 0.0422, 0.1733, 0.8765], ["O", 0.991, 0.9842, 0.9618], ["O", 0.8354, 0.1716, 0.6622], ["O", 0.6665, 0.8464, 0.9639], ["N", 0.1082, 0.7002, 0.8465], ["O", 0.6423, 0.348, 0.9625], ["O", 0.9384, 0.8933, 0.8631], ["O", 0.5325, 0.0294, 0.8806], ["O", 0.9938, 0.5211, 0.6605], ["La", 0.1971, 0.524, 0.7015], ["O", 0.7648, 0.0423, 0.9092], ["Ti", 0.2065, 0.0084, 0.6913], ["Ti", 0.4857, 0.643, 0.8751], ["Ti", 0.857, 0.0124, 0.8765], ["N", 0.7744, 0.5281, 0.7675], ["O", 0.5645, 0.3375, 0.7103], ["O", 0.4962, 0.9954, 0.9616], ["O", 0.3811, 0.7513, 0.8662], ["La", 0.5481, 0.9428, 0.8328], ["Ti", 0.7787, 0.7011, 0.8815], ["N", 0.5014, 0.4903, 0.668], ["O", 0.0037, 0.8473, 0.7082], ["O", 0.1588, 0.4791, 0.9137]]}, "structure_after_r2scan": {"lattice_angstrom": [[9.228, 5.328, 0.0], [-9.228, 5.328, 0.0], [0.0, 0.0, 43.915]], "sites_fractional": [["Si", 0.0019, 0.5048, 0.6233], ["Si", 0.1711, 0.8361, 0.624], ["Si", 0.999, 0.0015, 0.623], ["Si", 0.1652, 0.3357, 0.6253], ["Si", 0.3353, 0.6722, 0.6277], ["Si", 0.326, 0.1597, 0.6228], ["Si", 0.4993, 0.5031, 0.6279], ["Si", 0.6684, 0.8341, 0.6241], ["Si", 0.5041, 0.0044, 0.624], ["Si", 0.6727, 0.335, 0.6201], ["Si", 0.834, 0.6691, 0.623], ["Si", 0.8347, 0.1691, 0.6243], ["C", 0.1691, 0.669, 0.61], ["C", 0.3353, 0.9999, 0.6089], ["C", 0.1646, 0.1683, 0.6095], ["C", 0.3345, 0.5025, 0.612], ["C", 0.5024, 0.8354, 0.6105], ["C", 0.499, 0.3336, 0.6112], ["C", 0.6654, 0.6658, 0.6107], ["C", 0.8331, 0.0015, 0.6097], ["C", 0.6702, 0.168, 0.6085], ["C", 0.836, 0.5047, 0.6086], ["C", 0.0015, 0.8357, 0.6097], ["C", 0.0, 0.3364, 0.6099], ["Si", 0.1677, 0.6671, 0.5671], ["Si", 0.3334, 0.9992, 0.5665], ["Si", 0.166, 0.167, 0.5666], ["Si", 0.3338, 0.5007, 0.5681], ["Si", 0.5001, 0.8332, 0.5674], ["Si", 0.4989, 0.3336, 0.5671], ["Si", 0.6654, 0.6658, 0.5671], ["Si", 0.8329, 0.0003, 0.5667], ["Si", 0.6675, 0.1661, 0.5662], ["Si", 0.8344, 0.5013, 0.566], ["Si", 0.0004, 0.8337, 0.5667], ["Si", 0.0001, 0.334, 0.5669], ["C", 0.1667, 0.5, 0.5525], ["C", 0.3333, 0.8333, 0.5525], ["C", 0.1667, 1.0, 0.5525], ["C", 0.3333, 0.3333, 0.5525], ["C", 0.5, 0.6667, 0.5525], ["C", 0.5, 0.1667, 0.5525], ["C", 0.6667, 0.5, 0.5525], ["C", 0.8333, 0.8333, 0.5525], ["C", 0.6667, 1.0, 0.5525], ["C", 0.8333, 0.3333, 0.5525], ["C", 0.0, 0.6667, 0.5525], ["C", 0.0, 0.1667, 0.5525], ["Si", 0.1667, 0.5, 0.5094], ["Si", 0.3333, 0.8333, 0.5094], ["Si", 0.1667, 1.0, 0.5094], ["Si", 0.3333, 0.3333, 0.5094], ["Si", 0.5, 0.6667, 0.5094], ["Si", 0.5, 0.1667, 0.5094], ["Si", 0.6667, 0.5, 0.5094], ["Si", 0.8333, 0.8333, 0.5094], ["Si", 0.6667, 1.0, 0.5094], ["Si", 0.8333, 0.3333, 0.5094], ["Si", 0.0, 0.6667, 0.5094], ["Si", 0.0, 0.1667, 0.5094], ["C", 0.1667, 0.6667, 0.495], ["C", 0.3333, 0.0, 0.495], ["C", 0.1667, 0.1667, 0.495], ["C", 0.3333, 0.5, 0.495], ["C", 0.5, 0.8333, 0.495], ["C", 0.5, 0.3333, 0.495], ["C", 0.6667, 0.6667, 0.495], ["C", 0.8333, 0.0, 0.495], ["C", 0.6667, 0.1667, 0.495], ["C", 0.8333, 0.5, 0.495], ["C", 0.0, 0.8333, 0.495], ["C", 0.0, 0.3333, 0.495], ["Si", 0.1667, 0.6667, 0.452], ["Si", 0.3333, 0.0, 0.452], ["Si", 0.1667, 0.1667, 0.452], ["Si", 0.3333, 0.5, 0.452], ["Si", 0.5, 0.8333, 0.452], ["Si", 0.5, 0.3333, 0.452], ["Si", 0.6667, 0.6667, 0.452], ["Si", 0.8333, 0.0, 0.452], ["Si", 0.6667, 0.1667, 0.452], ["Si", 0.8333, 0.5, 0.452], ["Si", 0.0, 0.8333, 0.452], ["Si", 0.0, 0.3333, 0.452], ["C", 1.0, 0.5, 0.4378], ["C", 0.1667, 0.8333, 0.4378], ["C", 0.0, 0.0, 0.4378], ["C", 0.1667, 0.3333, 0.4378], ["C", 0.3333, 0.6667, 0.4378], ["C", 0.3333, 0.1667, 0.4378], ["C", 0.5, 0.5, 0.4378], ["C", 0.6667, 0.8333, 0.4378], ["C", 0.5, 1.0, 0.4378], ["C", 0.6667, 0.3333, 0.4378], ["C", 0.8333, 0.6667, 0.4378], ["C", 0.8333, 0.1667, 0.4378], ["Si", 1.0, 0.5, 0.3947], ["Si", 0.1667, 0.8333, 0.3947], ["Si", 0.0, 0.0, 0.3947], ["Si", 0.1667, 0.3333, 0.3947], ["Si", 0.3333, 0.6667, 0.3947], ["Si", 0.3333, 0.1667, 0.3947], ["Si", 0.5, 0.5, 0.3947], ["Si", 0.6667, 0.8333, 0.3947], ["Si", 0.5, 1.0, 0.3947], ["Si", 0.6667, 0.3333, 0.3947], ["Si", 0.8333, 0.6667, 0.3947], ["Si", 0.8333, 0.1667, 0.3947], ["C", 0.1667, 0.6667, 0.3803], ["C", 0.3333, 0.0, 0.3803], ["C", 0.1667, 0.1667, 0.3803], ["C", 0.3333, 0.5, 0.3803], ["C", 0.5, 0.8333, 0.3803], ["C", 0.5, 0.3333, 0.3803], ["C", 0.6667, 0.6667, 0.3803], ["C", 0.8333, 0.0, 0.3803], ["C", 0.6667, 0.1667, 0.3803], ["C", 0.8333, 0.5, 0.3803], ["C", 0.0, 0.8333, 0.3803], ["C", 0.0, 0.3333, 0.3803], ["H", 0.1667, 0.6667, 0.356], ["H", 0.3333, 0.0, 0.356], ["H", 0.1667, 0.1667, 0.356], ["H", 0.3333, 0.5, 0.356], ["H", 0.5, 0.8333, 0.356], ["H", 0.5, 0.3333, 0.356], ["H", 0.6667, 0.6667, 0.356], ["H", 0.8333, 0.0, 0.356], ["H", 0.6667, 0.1667, 0.356], ["H", 0.8333, 0.5, 0.356], ["H", 0.0, 0.8333, 0.356], ["H", 0.0, 0.3333, 0.356], ["Si", 0.9972, 0.4977, 0.0006], ["Si", 0.1641, 0.8305, 0.9997], ["Si", 0.0002, 0.9954, 0.0002], ["Si", 0.1641, 0.3335, 0.0002], ["Si", 0.3315, 0.6628, 0.9999], ["Si", 0.3342, 0.1639, 0.0005], ["Si", 0.4959, 0.4943, 0.0008], ["Si", 0.6614, 0.829, 0.0018], ["Si", 0.4982, 0.9968, 0.998], ["Si", 0.664, 0.3346, 0.9997], ["Si", 0.8362, 0.6667, 0.9988], ["Si", 0.8368, 0.1666, 0.0002], ["C", 0.1653, 0.6646, 0.0138], ["C", 0.3322, 0.9968, 0.0138], ["C", 0.1658, 0.1656, 0.013], ["C", 0.3317, 0.4975, 0.0147], ["C", 0.4967, 0.831, 0.0145], ["C", 0.4979, 0.3307, 0.0154], ["C", 0.6655, 0.6629, 0.0133], ["C", 0.8329, 0.9974, 0.0142], ["C", 0.6671, 0.166, 0.0123], ["C", 0.832, 0.4992, 0.014], ["C", 0.0001, 0.8319, 0.0148], ["C", 0.9992, 0.3325, 0.015], ["Si", 0.1664, 0.6665, 0.0571], ["Si", 0.3331, 0.9992, 0.0569], ["Si", 0.1665, 0.1664, 0.057], ["Si", 0.3329, 0.4995, 0.0575], ["Si", 0.4989, 0.8329, 0.0573], ["Si", 0.4996, 0.3328, 0.0577], ["Si", 0.6665, 0.6655, 0.057], ["Si", 0.8334, 0.9996, 0.0574], ["Si", 0.6666, 0.1665, 0.0565], ["Si", 0.833, 0.5, 0.0571], ["Si", 0.0001, 0.833, 0.0574], ["Si", 0.9997, 0.3333, 0.0576], ["C", 0.1667, 0.5, 0.0715], ["C", 0.3333, 0.8333, 0.0715], ["C", 0.1667, 1.0, 0.0715], ["C", 0.3333, 0.3333, 0.0715], ["C", 0.5, 0.6667, 0.0715], ["C", 0.5, 0.1667, 0.0715], ["C", 0.6667, 0.5, 0.0715], ["C", 0.8333, 0.8333, 0.0715], ["C", 0.6667, 1.0, 0.0715], ["C", 0.8333, 0.3333, 0.0715], ["C", 0.0, 0.6667, 0.0715], ["C", 0.0, 0.1667, 0.0715], ["Si", 0.1667, 0.5, 0.1147], ["Si", 0.3333, 0.8333, 0.1147], ["Si", 0.1667, 1.0, 0.1147], ["Si", 0.3333, 0.3333, 0.1147], ["Si", 0.5, 0.6667, 0.1147], ["Si", 0.5, 0.1667, 0.1147], ["Si", 0.6667, 0.5, 0.1147], ["Si", 0.8333, 0.8333, 0.1147], ["Si", 0.6667, 1.0, 0.1147], ["Si", 0.8333, 0.3333, 0.1147], ["Si", 0.0, 0.6667, 0.1147], ["Si", 0.0, 0.1667, 0.1147], ["C", 0.1667, 0.6667, 0.129], ["C", 0.3333, 0.0, 0.129], ["C", 0.1667, 0.1667, 0.129], ["C", 0.3333, 0.5, 0.129], ["C", 0.5, 0.8333, 0.129], ["C", 0.5, 0.3333, 0.129], ["C", 0.6667, 0.6667, 0.129], ["C", 0.8333, 0.0, 0.129], ["C", 0.6667, 0.1667, 0.129], ["C", 0.8333, 0.5, 0.129], ["C", 0.0, 0.8333, 0.129], ["C", 0.0, 0.3333, 0.129], ["Si", 0.1667, 0.6667, 0.172], ["Si", 0.3333, 0.0, 0.172], ["Si", 0.1667, 0.1667, 0.172], ["Si", 0.3333, 0.5, 0.172], ["Si", 0.5, 0.8333, 0.172], ["Si", 0.5, 0.3333, 0.172], ["Si", 0.6667, 0.6667, 0.172], ["Si", 0.8333, 0.0, 0.172], ["Si", 0.6667, 0.1667, 0.172], ["Si", 0.8333, 0.5, 0.172], ["Si", 0.0, 0.8333, 0.172], ["Si", 0.0, 0.3333, 0.172], ["C", 1.0, 0.5, 0.1862], ["C", 0.1667, 0.8333, 0.1862], ["C", 0.0, 0.0, 0.1862], ["C", 0.1667, 0.3333, 0.1862], ["C", 0.3333, 0.6667, 0.1862], ["C", 0.3333, 0.1667, 0.1862], ["C", 0.5, 0.5, 0.1862], ["C", 0.6667, 0.8333, 0.1862], ["C", 0.5, 1.0, 0.1862], ["C", 0.6667, 0.3333, 0.1862], ["C", 0.8333, 0.6667, 0.1862], ["C", 0.8333, 0.1667, 0.1862], ["Si", 1.0, 0.5, 0.2293], ["Si", 0.1667, 0.8333, 0.2293], ["Si", 0.0, 0.0, 0.2293], ["Si", 0.1667, 0.3333, 0.2293], ["Si", 0.3333, 0.6667, 0.2293], ["Si", 0.3333, 0.1667, 0.2293], ["Si", 0.5, 0.5, 0.2293], ["Si", 0.6667, 0.8333, 0.2293], ["Si", 0.5, 1.0, 0.2293], ["Si", 0.6667, 0.3333, 0.2293], ["Si", 0.8333, 0.6667, 0.2293], ["Si", 0.8333, 0.1667, 0.2293], ["C", 0.1667, 0.6667, 0.2437], ["C", 0.3333, 0.0, 0.2437], ["C", 0.1667, 0.1667, 0.2437], ["C", 0.3333, 0.5, 0.2437], ["C", 0.5, 0.8333, 0.2437], ["C", 0.5, 0.3333, 0.2437], ["C", 0.6667, 0.6667, 0.2437], ["C", 0.8333, 0.0, 0.2437], ["C", 0.6667, 0.1667, 0.2437], ["C", 0.8333, 0.5, 0.2437], ["C", 0.0, 0.8333, 0.2437], ["C", 0.0, 0.3333, 0.2437], ["H", 0.1667, 0.6667, 0.2681], ["H", 0.3333, 0.0, 0.2681], ["H", 0.1667, 0.1667, 0.2681], ["H", 0.3333, 0.5, 0.2681], ["H", 0.5, 0.8333, 0.2681], ["H", 0.5, 0.3333, 0.2681], ["H", 0.6667, 0.6667, 0.2681], ["H", 0.8333, 0.0, 0.2681], ["H", 0.6667, 0.1667, 0.2681], ["H", 0.8333, 0.5, 0.2681], ["H", 0.0, 0.8333, 0.2681], ["H", 0.0, 0.3333, 0.2681], ["O", 0.4389, 0.6196, 0.72], ["Ti", 0.1716, 0.5368, 0.8611], ["O", 0.9699, 0.066, 0.7621], ["O", 0.1616, 0.1557, 0.7112], ["O", 0.8149, 0.6251, 0.8429], ["O", 0.6831, 0.8298, 0.6619], ["Ti", 0.9375, 0.6375, 0.7545], ["O", 0.8948, 0.9591, 0.813], ["O", 0.5472, 0.2361, 0.907], ["N", 0.3364, 0.337, 0.9149], ["La", 0.4725, 0.1635, 0.7535], ["O", 0.8425, 0.678, 0.6612], ["N", 0.1399, 0.3218, 0.6642], ["Ti", 0.0609, 0.7992, 0.8691], ["O", 0.0239, 0.3542, 0.8378], ["O", 0.1579, 0.3482, 0.9626], ["O", 0.1968, 0.3804, 0.7661], ["O", 0.6795, 0.3366, 0.6573], ["O", 0.5896, 0.3583, 0.8173], ["Ti", 0.1492, 0.2014, 0.7501], ["Ti", 0.0036, 0.1699, 0.6846], ["O", 0.4265, 0.4668, 0.8079], ["Ti", 0.0001, 0.363, 0.9366], ["Ti", 0.8287, 0.8354, 0.6898], ["Ti", 0.5972, 0.4885, 0.7848], ["N", 0.7293, 0.6956, 0.7231], ["O", 0.2347, 0.1103, 0.7714], ["Ti", 0.7792, 0.7662, 0.8267], ["O", 0.966, 0.829, 0.7704], ["O", 0.1534, 0.825, 0.9621], ["O", 0.9699, 0.2576, 0.7203], ["O", 0.4774, 0.4115, 0.7516], ["N", 0.0532, 0.6283, 0.7845], ["Ti", 0.3289, 0.4877, 0.9369], ["N", 0.9981, 0.5855, 0.7179], ["O", 0.9181, 0.6639, 0.9019], ["O", 0.841, 0.2017, 0.7899], ["O", 0.33, 0.6501, 0.9628], ["La", 0.8564, 0.4374, 0.8166], ["O", 0.4717, 0.6416, 0.9146], ["O", 0.6868, 0.2561, 0.8579], ["N", 0.3209, 0.1494, 0.6617], ["O", 0.3478, 0.1679, 0.963], ["Ti", 0.6712, 0.171, 0.895], ["La", 0.5205, 0.8735, 0.6957], ["O", 0.1259, 0.1954, 0.8154], ["Ti", 0.0043, 0.8139, 0.9346], ["O", 0.2537, 0.5901, 0.8183], ["Ti", 0.0783, 0.9882, 0.7976], ["Ti", 0.5419, 0.5338, 0.7148], ["O", 0.6828, 0.9244, 0.762], ["O", 0.8573, 0.6805, 0.9621], ["O", 0.672, 0.1394, 0.7333], ["Ti", 0.0088, 0.6936, 0.6827], ["Ti", 0.9377, 0.1683, 0.8209], ["O", 0.4745, 0.4727, 0.9631], ["Ti", 0.5011, 0.3092, 0.6719], ["La", 0.353, 0.8336, 0.9242], ["N", 0.1589, 0.8882, 0.9031], ["Ti", 0.2471, 0.4141, 0.8072], ["N", 0.6833, 0.6939, 0.7895], ["Ti", 0.2417, 0.2541, 0.8796], ["La", 0.8074, 0.3429, 0.7003], ["O", 0.823, 0.9767, 0.7117], ["Ti", 0.8143, 0.9721, 0.945], ["Ti", 0.4842, 0.3073, 0.9396], ["O", 0.9908, 0.0029, 0.6611], ["O", 0.9895, 0.4848, 0.9631], ["O", 0.2887, 0.4246, 0.8587], ["N", 0.5883, 0.491, 0.8804], ["O", 0.3516, 0.1931, 0.8597], ["O", 0.7966, 0.0698, 0.8512], ["O", 0.1257, 0.8896, 0.8248], ["N", 0.34, 0.6837, 0.6661], ["N", 0.1724, 0.8427, 0.6635], ["Ti", 0.5456, 0.3182, 0.8591], ["O", 0.3736, 0.8917, 0.8031], ["O", 0.8422, 0.8519, 0.9159], ["Ti", 0.192, 0.7352, 0.8116], ["O", 0.8555, 0.3079, 0.9107], ["O", 0.337, 0.0019, 0.7177], ["O", 0.8657, 0.1658, 0.9626], ["O", 0.5206, 0.0196, 0.6606], ["Ti", 0.8111, 0.1076, 0.7501], ["Ti", 0.7878, 0.8261, 0.7576], ["N", 0.6479, 0.7507, 0.8585], ["O", 0.0423, 0.1412, 0.887], ["O", 0.9902, 0.9812, 0.9621], ["O", 0.8422, 0.1701, 0.6621], ["O", 0.6607, 0.8371, 0.9642], ["N", 0.0895, 0.6457, 0.8522], ["O", 0.6452, 0.3459, 0.963], ["O", 0.9242, 0.8658, 0.864], ["O", 0.5212, 0.9868, 0.8854], ["O", 0.9942, 0.5177, 0.6608], ["La", 0.1998, 0.5184, 0.7011], ["O", 0.7567, 0.0296, 0.9107], ["Ti", 0.2083, 0.0021, 0.6907], ["Ti", 0.4687, 0.5904, 0.8754], ["Ti", 0.8641, 0.9912, 0.8813], ["N", 0.7635, 0.4785, 0.7682], ["O", 0.5648, 0.3266, 0.7101], ["O", 0.4913, 0.9863, 0.9613], ["O", 0.3614, 0.6952, 0.8695], ["La", 0.5329, 0.9002, 0.8383], ["Ti", 0.7622, 0.6643, 0.8839], ["N", 0.5066, 0.4871, 0.6683], ["O", 0.0076, 0.85, 0.7054], ["O", 0.1611, 0.4791, 0.9104]]}, "definitions": "The barrier for holes is the channel's valence edge less the insulator's, and that for electrons is the insulator's conduction edge less the channel's. By our own rule, the glass's valence edge passes over one filled level for every 20 anions, which in oxides usually puts it 0.2 to 0.7 eV under the highest, and with nitrogen can put it further. Its conduction edge passes over up to as many empty levels that are spread over fewer than ten atoms.", "run_times": ["r²SCAN and HSE06 on the channel's crystal (8 atoms): 8 s on 16 vCPUs (Intel Xeon).", "melt, quench and vibrations of the glass with PET-MAD, 6 runs (109 atoms): 1,960 to 2,066 s each on 4 vCPUs (AMD EPYC).", "r²SCAN relaxation of the glass in the DFT code, 6 runs (109 atoms): 260 to 819 s each on 16 vCPUs (AMD EPYC, Intel Xeon).", "levels of the glass in the DFT code, once with HSE06 and twice with dielectric-dependent PBE0, 6 runs (109 atoms): 395 to 1,138 s each on 16 vCPUs (AMD EPYC, Intel Xeon).", "melt and quench of the insulator on the channel with PET-MAD, 10 runs (277 atoms): 1,145 to 2,406 s each on 16 vCPUs (AMD EPYC).", "r²SCAN relaxation of the stack in the DFT code, 10 runs (373 atoms): 278 to 535 s each on 16 vCPUs (AMD EPYC, Intel Xeon)."]}